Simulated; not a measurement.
{"formula": "K3Li2ZnF8", "space_group": "C2/m", "property": "refractive index and optical absorption", "method": {"name": "r²SCAN by independent particles, moved to HSE06's gap, without excitons, local fields, phonons or spin–orbit coupling", "program": "dft", "known_error": "We have no test on magnets, and in our tests on 54 other crystals with direct gaps over 1.2 eV, it missed the refractive index measured below the gap by 3% on average."}, "notes": ["The onsets share the error of HSE06's gap. We have no test on such magnets, and in our tests on 44 magnetic insulators of 3d metals HSE06 missed the measured gap by 0.7 eV on average.", "The remaining notes are on the crystal's structure and ground state.", "Where the moments lie on non-metals, the gap in r²SCAN can be far narrower than a hybrid functional's.", "r²SCAN can choose the wrong magnetic order, or give one to a crystal that really has none."], "caution": "Some of these results are doubtful; see the notes after them.", "structure": {"cell": {"a": 9.807, "b": 5.692, "c": 7.202, "beta": 94.1}, "sites": [["K", "2a", 0, 0, 0], ["K", "4i", 0.3313, 0, 0.3545], ["Li", "4i", 0.3441, 0, 0.762], ["Zn", "2c", 0, 0, 0.5], ["F", "4i", 0.1616, 0, 0.7007], ["F", "4i", 0.4011, 0, 0.0139], ["F", "8j", 0.0879, 0.2428, 0.3439]], "relaxed_in": "r²SCAN", "starting_structure": "a calculated one from the Alexandria database"}, "values": {"refractive_index_at_long_wavelengths": 1.46, "electronic_permittivity": 2.12, "refractive_index_at_589_nm": 1.53, "refractive_index_at_589_nm_by_polarisation": {"along b": 1.38, "at 23° from c": 1.44, "at 27° from a": 1.75}, "birefringence_at_long_wavelengths": 0.199, "birefringence_at_589_nm": 0.372, "abbe_number": null, "onset_of_direct_absorption_at_1_per_μm_eV": 2.59, "onset_above_band_gap_eV": 0.02, "onset_of_direct_absorption_at_10_per_μm_eV": 2.69, "direct_absorption_at_589_nm_per_μm": 0, "efficiency_of_an_ideal_solar_cell_0.5_μm_thick_by_direct_absorption_percent": 6.1}, "ground_state": {"method": "r²SCAN", "program": "dft", "energy_above_hull_meV_per_atom": 43, "magnetic_order": "antiferromagnetic", "kind_of_order_is_decided_in_this_method": false}, "notes_on_the_results": {"notes": ["Every transition is moved up by 2.04 eV, which makes the least direct gap 2.57 eV, as in HSE06. That is also its band gap, to within 0.02 eV.", "The transition across r²SCAN's least direct gap is forbidden or nearly so: its Kane energy 2|p|²/m is under 0.01 eV. No transition at that point up to 3.0 eV higher has a mean Kane energy of 1 eV.", "Some polarisation reaches 1 per μm at 2.57 eV, and at 2.74 eV all of them do, a spread of 0.16 eV. The first polarisation lies at 30° from a and the last along b, 90° apart.", "Up to 10 eV, the mean ε₂, smoothed by 0.1 eV, has peaks of 2.1 at 2.7 eV and 2.5 at 5.7 eV.", "The mean index rises by 0.2776 from 656 to 486 nm, for an Abbe number of 1.9, which doesn't count, since the crystal absorbs at or near those wavelengths.", "Sunlight (AM1.5G) offers 5.4 mA/cm² above the band gap of 2.56 eV, of which a film 500 nm thick on a mirror, with no reflection at its front, absorbs 2.9. With only the radiative loss of a perfect absorber with that gap, a film's efficiency would be 6.1%. That is as uncertain as the absorption near the edge.", "The shift exceeds the gap that it corrects, so the strength of the absorption near the edge is uncertain. Where that absorption is strong, the index is uncertain too, even at long wavelengths. In a magnet one shift for all transitions is crude, and those within an ion's own shell, which colour many such crystals, are missing.", "The remaining notes are on the crystal's structure and ground state.", "The crystal's relaxation began in space group P-3m1 with 14 atoms in the primitive cell, and didn't keep that symmetry.", "The magnetic order is undecided, since a start with parallel spins from this structure ends lower.", "Against the structure on which the magnetic orders were first compared, the lowest one's relaxation strains the crystal by up to 4.4% and shifts atoms by up to 0.67 Å.", "Relaxed from the crystal's structure, a start with parallel spins ends as low or lower, so the magnetic order is in doubt."]}, "run_times": {"this_property": ["HSE06 single point with band energies (56 atoms, 12 k-points, bands at 6 k-points, spin-polarised): 3.6 min on 32 vCPUs (Intel Xeon).", "r²SCAN single point with independent-particle optics (56 atoms, 144 k-points, 371 bands, k·p interpolation between the k-points, spin-polarised): 11 min on 16 vCPUs (Intel Xeon).", "r²SCAN single point with independent-particle optics (56 atoms, 144 k-points, 1 k-point for the optics, 72 empty bands, spin-polarised): 5.6 min on 16 vCPUs (Intel Xeon).", "Together these used 6.4 vCPU-hours."]}}